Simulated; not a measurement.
{"formula": "MgMnSiO4", "space_group": "Pnma", "property": "magnetic ground state among collinear orders", "method": {"name": "r²SCAN+U (U = 1.7 eV on Mn)", "program": "dft", "known_error": "On oxides and halides with a U in our tests, it told rightly whether a magnet has a net moment or is an antiferromagnet in 158 of 184, missed measured ordered moments by 0.3 μB on average, and gave an order to 10 of 11 that really have none. Its competing phases and elements may have used one too. Put on one zero, their energies agreed within 0.13 meV per atom in nine of ten, but about one magnetic run in fifty ended in another state."}, "notes": ["The moments are spins alone, and a site's is that within a sphere whose radius is about 0.4 of its atom's shortest bond.", "In our tests on oxides of divalent Mn or Ni, the gap in r²SCAN with a U was mostly too narrow, by up to 1.8 eV."], "caution": "Some of these results are doubtful; see the notes after them.", "structure": {"cell": {"a": 10.541, "b": 6.136, "c": 4.787}, "sites": [["Mg", "4a", 0, 0, 0], ["Mn", "4c", 0.221, 0.25, 0.4852], ["Si", "4c", 0.4108, 0.25, 0.9212], ["O", "4c", 0.0515, 0.25, 0.7338], ["O", "4c", 0.4159, 0.25, 0.2585], ["O", "8d", 0.1567, 0.537, 0.2766]], "relaxed_in": "r²SCAN+U (U = 1.7 eV on Mn)", "starting_structure": "a calculated one from the Materials Project"}, "values": {"magnetic_order": "antiferromagnetic", "kind_of_order_is_decided_in_this_method": true, "net_moment_μB_per_formula_unit": 0.0, "site_moments_μB": {"Mn": [4.24, -4.24]}, "list_of_orders": [{"order": "the ground state's order (spins opposed in all of the Mn–Mn pairs at 3.94 Å, none at 4.79 Å and all at 5.58 Å)", "energy_meV_per_magnetic_atom": -14.2}, {"order": "spins opposed in all of the Mn–Mn pairs at 3.94 Å, none at 4.79 Å and none at 5.58 Å", "energy_meV_per_magnetic_atom": -12.7}, {"order": "spins opposed in half of the Mn–Mn pairs at 3.94 Å, none at 4.79 Å and half at 5.58 Å", "energy_meV_per_magnetic_atom": -7.9}, {"order": "spins opposed in half of the Mn–Mn pairs at 3.94 Å, all at 4.79 Å and all at 5.58 Å", "energy_meV_per_magnetic_atom": -7.9}, {"order": "parallel spins", "energy_meV_per_magnetic_atom": 0}]}, "ground_state": {"method": "r²SCAN+U", "program": "dft", "energy_above_hull_meV_per_atom": 0}, "notes_on_the_results": {"notes": ["By their coarse meshes of k-points, the list's energies can be several meV off.", "Spins are opposed in all of the Mn–Mn pairs at 3.94 Å and in none at 4.79 Å. The spins form alternating (010) layers, 3.1 Å apart.", "This is the lowest state found from 13 collinear starts. The list's distances and energies, per Mn, are from rougher runs with fewer k-points, on the structure relaxed from parallel spins. With the full k-points, and relaxed only where that promised a gain, this state lies 14.2 meV per Mn below parallel spins. Relaxing this order promised next to no gain, so its structure is the one to which the parallel start relaxed. The list leaves out further states, from −7.9 up."]}}